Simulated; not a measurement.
{"formula": "In2ZrF6", "space_group": "C2/m", "property": "band gap", "method": {"name": "HSE06, without phonons or spin–orbit coupling, but for the values that name the coupling", "program": "dft", "known_error": "In our tests on 31 oxides and halides of Zn, Cd, Ga, In, Ge, Sn or Sb, HSE06's gap was nearly always narrower than the measured one, by 0.55 eV on average."}, "notes": ["HSE06's band edges were sought on its k-mesh, at points where the ground state's bands lie at or near their edges, and where its own levels pointed to a narrower gap. So a place that symmetry doesn't fix is usually taken from those bands, and is only rough.", "Coordinates of k are in the reciprocal axes of the conventional cell."], "structure": {"cell": {"a": 6.785, "b": 7.546, "c": 6.791, "beta": 109.5}, "sites": [["In", "4i", 0.3603, 0, 0.6683], ["Zr", "2a", 0, 0, 0], ["F", "4i", 0.3088, 0, 0.0281], ["F", "8j", 0.0492, 0.1864, 0.2216]], "relaxed_in": "r²SCAN+rVV10", "starting_structure": "a calculated one from the Alexandria database"}, "values": {"band_gap_eV": 3.25, "gap_type": "indirect", "valence_top_at": "Γ", "conduction_bottom_at": "near k = (0.01, 0.76, 0.49)", "least_direct_gap_eV": 3.73, "least_direct_gap_at": "zone-boundary point k = (0, 1, 0)", "band_gap_with_spin_orbit_eV": 3.23}, "ground_state": {"method": "r²SCAN+rVV10", "program": "dft", "energy_above_hull_meV_per_atom": 68, "band_gap_eV": 2.69, "magnetic_order": "none"}, "notes_on_the_results": {"notes": ["The gap with spin–orbit coupling is HSE06's, less the 0.02 eV that the coupling takes from the gap in r²SCAN on this structure."]}, "run_times": {"this_property": ["HSE06 single point with band energies (9 atoms, 63 k-points, bands at 8 k-points): 17 s on 16 vCPUs (AMD EPYC).", "r²SCAN single point, 2 runs (9 atoms): 10 s (63 k-points) and 12 s (240 k-points) on 4 vCPUs (AMD EPYC).", "r²SCAN single point with band energies, 3 runs (9 atoms, 63 k-points): from 10 s (bands at 30 k-points) to 20 s (bands at 136 k-points) on 4 vCPUs (AMD EPYC), summing to 43 s.", "r²SCAN+SOC single point with band energies (9 atoms, 63 k-points, with a search for the band edges over many further k-points): 11 s on 16 vCPUs (AMD EPYC).", "Together these used 12 vCPU-minutes.", "Of these, the runs added for a study of the band edges with spin–orbit coupling (methods run: r²SCAN, r²SCAN+SOC) used 7.3 vCPU-minutes.", "A calculation may also rest on runs that weren't added for it."]}}